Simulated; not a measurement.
{"formula": "Li4CdGe2S7", "space_group": "Cc", "property": "refractive index and optical absorption", "method": {"name": "r²SCAN by independent particles, moved to HSE06's gap, without excitons, local fields, phonons or spin–orbit coupling", "program": "dft", "known_error": "In our tests on 54 crystals with direct gaps over 1.2 eV, it missed the refractive index measured below the gap by 3% on average, while Abbe numbers were about a quarter too high, and absorption near the edge was often only half the measured."}, "notes": ["The onsets share the error of HSE06's gap. In our tests on 150 semiconductors to which it gave 1 to 4 eV, HSE06 missed the measured gap by 0.3 eV on average, and was up to about 1 eV too narrow in ionic ones.", "The remaining notes are on the crystal's structure and ground state.", "The gap in r²SCAN is typically 20 to 30% too narrow, by our tests."], "structure": {"cell": {"a": 16.944, "b": 6.794, "c": 10.199, "beta": 93.68}, "sites": [["Li", "4a", 0, 0.1614, 0], ["Li", "4a", 0.0634, 0.3146, 0.3589], ["Li", "4a", 0.2092, 0.3282, 0.0758], ["Li", "4a", 0.3535, 0.3275, 0.777], ["Cd", "4a", 0.2806, 0.1383, 0.4223], ["Ge", "4a", 0.1373, 0.165, 0.7017], ["Ge", "4a", 0.4266, 0.1763, 0.1333], ["S", "4a", 0.0334, 0.33, 0.7856], ["S", "4a", 0.106, 0.1422, 0.1687], ["S", "4a", 0.1706, 0.3323, 0.5272], ["S", "4a", 0.233, 0.2048, 0.8591], ["S", "4a", 0.3279, 0.3265, 0.2246], ["S", "4a", 0.3981, 0.1365, 0.5932], ["S", "4a", 0.4536, 0.3331, 0.9564]], "relaxed_in": "r²SCAN", "starting_structure": "a guess, made by putting other elements into another crystal's structure, and relaxing or resizing it with learned potentials"}, "values": {"refractive_index_at_long_wavelengths": 2.14, "electronic_permittivity": 4.6, "refractive_index_at_589_nm": 2.23, "refractive_index_at_589_nm_by_polarisation": {"along b": 2.22, "at 18° from c": 2.22, "at 21° from a": 2.24}, "birefringence_at_long_wavelengths": 0.015, "birefringence_at_589_nm": 0.023, "abbe_number": 18, "onset_of_direct_absorption_at_1_per_μm_eV": 3.77, "onset_above_band_gap_eV": 0.04, "onset_of_direct_absorption_at_10_per_μm_eV": 4.08, "direct_absorption_at_589_nm_per_μm": 0, "efficiency_of_an_ideal_solar_cell_0.5_μm_thick_by_direct_absorption_percent": 0.3}, "ground_state": {"method": "r²SCAN", "program": "dft", "energy_above_hull_meV_per_atom": 0, "magnetic_order": "none"}, "notes_on_the_results": {"notes": ["Every transition is moved up by 0.64 eV, which makes the least direct gap 3.73 eV, as in HSE06. That is also its band gap.", "The transition across r²SCAN's least direct gap, at Γ, is allowed: its Kane energy 2|p|²/m is 2.39 eV, as a mean over polarisations. Another strong transition lies only 0.13 eV higher, and isn't counted.", "Some polarisation reaches 1 per μm at 3.73 eV, and at 3.88 eV all of them do, a spread of 0.15 eV. The first polarisation lies at 15° from a and the last at 12° from c, 90° apart.", "Up to 11 eV, the mean ε₂, smoothed by 0.1 eV, has a peak of 7.7 at 7.0 eV."]}, "run_times": {"this_property": ["HSE06 single point with band energies (28 atoms, 12 k-points, bands at 6 k-points): 31 s on 16 vCPUs (AMD EPYC).", "r²SCAN single point with independent-particle optics (28 atoms, 30 k-points, 213 bands, k·p interpolation between the k-points): 80 s on 4 vCPUs (AMD EPYC).", "r²SCAN single point with independent-particle optics (28 atoms, 30 k-points, 1 k-point for the optics, 52 empty bands): 23 s on 16 vCPUs (Intel Xeon).", "Together these used 20 vCPU-minutes."]}}